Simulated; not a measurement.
{"material": "amorphous SiO₂/largely crystalline HfO₂ with an oxide layer of 75% Pa and 25% B", "family": "dipole layers between amorphous silica and largely crystalline hafnia", "design": {"dopant": "B", "codopant": "Pa", "share": 75}, "added_cations_1e14_per_cm2": {"B": 1.81, "Pa": 5.44}, "method": "Learned potentials made this structure. NEP89 quenched the two films, and PET-MAD relaxed them, and then, with every mass set to 25 u, melted the middle of the stack at 5000 K, held it at 3200 K for 4.5 ps, cooled it to 1400 K in 9 ps and then to 100 K, and relaxed it. r²SCAN at 500 eV (PAW, Γ point, dipole correction) then relaxed it for up to 12 steps, towards 0.12 eV/Å. Atoms tagged 0 stayed where the potentials put them, and those tagged 2 moved as one body. The undoped stacks' and crystalline oxides' values were calculated beforehand in the DFT code, with the same PAW files. A threshold shift is the vacuum step of a blank, which is the same stack with a layer of HfO₂, less this stack's.", "check_against_measurements": "This method missed its check: for six elements, differences between mean shifts were 0.32 V off, where 0.25 was allowed and predicting no change gives 0.44. That supports a large change's direction, and not its size. The other quantities are unchecked. No measured shift was compared for B. No measured shift was compared for Pa.", "limits": "There is no silicon channel, gate metal or fixed charge, and the layer was put at the interface by hand. The potentials have no explicit long-range electrostatics. PET-MAD's energies favour large dipoles more than r²SCAN's do, so it probably exaggerates differences between layers. The slab's free faces can set its gap. The melt's height is fixed by an assumed volume for each oxide, which the added thickness mostly repeats.", "note": "This is one small glass. Its step scatters from glass to glass by 0.6 to 1.2 V, depending on the layer, so only the mean of many is a prediction. A state's shares are as the DFT code divides it among the atoms, and another division would give other shares.", "zero_of_the_shifts": "The blank only adds HfO₂ to HfO₂, which should shift nothing, yet its vacuum step lies 0.26 ± 0.05 V from that of the stack with no layer, for an unknown cause. So the zero of these shifts is unsure by about that much, and those from the blank were mostly more negative than the measured ones. This layer's mean shift is negative from the blank and positive from the stack with no layer, so the calculation doesn't show which way it moves a threshold.", "threshold_shift_of_all_cells_V": {"mean": -0.244, "standard_error": 0.064, "cells": 126, "mean_from_the_stack_with_no_layer": 0.022}, "r2SCAN": {"vacuum_step_hafnia_less_silica_eV": -1.193, "slab_gap_eV": 2.706, "highest_filled_state_shares": {"O": 0.95, "Si": 0.0, "Hf": 0.05, "Pa": 0.0, "B": 0.0}, "lowest_empty_state_shares": {"O": 0.09, "Si": 0.0, "Hf": 0.0, "Pa": 0.91, "B": 0.0}, "threshold_shift_V": -0.222, "largest_force_left_eV_per_angstrom": 0.072, "dopants": {"B": {"effective_coordination_number": 2.95, "oxygen_bond_angstrom": 1.367, "share_of_its_oxygens_on_Si": 0.33, "share_of_its_oxygens_on_Hf": 0.5}, "Pa": {"effective_coordination_number": 5.11, "oxygen_bond_angstrom": 2.162, "share_of_its_oxygens_on_Si": 0.31, "share_of_its_oxygens_on_Hf": 0.62}}, "Si_O_Si_bridges": 41, "oxygens_on_one_Si": 14, "O_O_bonds": 0}, "structure_from_the_learned_potentials": {"cell_angstrom": [10.5, 10.5, 30.0], "elements": "O O O O O Si Si O Si Si Si O Si Si O O O Si O Si Si O O Si Si Si O O O O O Si O O O O O O O O Si O O O Si O O O O O O O O Si O O O Si Si O Si Si Si O Si O Si O O O O O Hf O O O Hf O Hf O O O O O O O Hf O O O Hf Hf O O O O Hf O O O O O O Hf Hf O Hf O Hf O O Hf O O Hf Hf O O Hf O Hf O Hf O Hf O Hf O O Hf O Hf O O Hf O O O O O O O Hf Hf Pa O O O O B Pa O O O O O Pa O O Pa O Pa B O O O O O O Pa", "tags": "10101100000011110010110100110001001100111010000101011100101101001011011021122222121211221221222121211111111222211122211221121112221212122121121111111111111111111111111111", "positions_angstrom": [[4.761, 7.161, 11.379], [6.463, 9.793, 5.471], [5.019, 6.906, 18.5], [7.145, 3.904, 5.852], [8.926, 5.305, 12.919], [9.459, 0.747, 9.303], [5.062, 9.721, 6.309], [4.737, 3.018, 6.395], [2.286, 0.317, 6.389], [1.471, 7.931, 7.658], [6.609, 5.971, 8.744], [3.157, 4.156, 8.125], [10.478, 5.791, 12.877], [6.656, 7.982, 13.726], [1.225, 7.962, 9.257], [0.371, 1.73, 12.716], [5.326, 6.929, 8.37], [5.747, 4.28, 6.587], [0.556, 2.164, 15.587], [3.699, 2.698, 7.585], [1.529, 7.18, 10.642], [4.899, 2.311, 11.342], [3.79, 0.089, 5.753], [8.344, 4.137, 11.95], [8.681, 3.822, 6.42], [6.807, 9.943, 8.739], [10.257, 10.25, 10.302], [6.878, 6.301, 10.279], [4.597, 8.189, 6.2], [6.177, 4.528, 8.138], [0.676, 4.201, 8.764], [3.751, 1.992, 10.26], [8.748, 3.639, 8.04], [8.982, 10.395, 5.532], [0.218, 6.747, 14.193], [8.994, 4.471, 10.494], [1.889, 9.407, 7.101], [8.011, 6.479, 8.024], [9.891, 2.184, 9.908], [7.801, 0.6, 9.337], [2.172, 4.395, 9.405], [4.516, 2.015, 8.804], [8.699, 2.666, 12.474], [9.978, 0.842, 7.748], [9.97, 1.032, 6.132], [5.452, 10.163, 7.848], [8.366, 7.775, 5.709], [2.597, 3.172, 10.403], [2.732, 6.909, 7.406], [2.102, 8.384, 11.597], [0.962, 0.732, 5.525], [6.736, 4.126, 11.976], [2.938, 0.611, 10.471], [4.427, 6.272, 12.733], [9.45, 2.54, 5.773], [2.49, 1.681, 7.262], [6.057, 9.466, 14.028], [7.912, 9.303, 6.05], [6.265, 7.672, 10.933], [6.338, 8.962, 9.948], [9.066, 6.73, 6.764], [6.052, 7.35, 17.317], [4.341, 6.862, 7.06], [4.889, 5.607, 6.155], [5.406, 3.364, 12.466], [9.337, 5.275, 6.082], [9.73, 3.66, 9.307], [3.874, 9.504, 17.629], [0.046, 7.358, 7.094], [2.346, 5.814, 10.18], [0.268, 6.608, 11.503], [7.828, 9.237, 7.684], [9.564, 9.427, 22.989], [8.992, 1.092, 16.727], [0.895, 4.457, 12.972], [0.177, 0.677, 22.709], [6.895, 7.676, 24.08], [5.744, 2.427, 24.519], [4.304, 2.425, 22.999], [2.936, 9.418, 24.461], [5.452, 3.82, 19.346], [0.492, 5.927, 24.525], [7.035, 5.816, 20.394], [5.744, 5.93, 24.519], [4.245, 5.91, 20.933], [9.324, 2.752, 20.825], [6.896, 4.177, 24.085], [2.935, 5.922, 24.473], [6.481, 8.568, 20.106], [0.177, 4.175, 22.712], [9.561, 2.427, 22.992], [0.924, 7.294, 20.46], [2.899, 0.675, 22.514], [5.424, 4.175, 22.703], [2.936, 2.417, 24.478], [9.77, 8.853, 20.761], [9.563, 5.927, 22.988], [1.564, 5.383, 20.412], [0.492, 2.424, 24.529], [6.158, 8.976, 17.16], [3.611, 1.831, 18.498], [4.974, 3.925, 16.441], [5.393, 0.64, 16.692], [1.921, 8.787, 17.819], [5.35, 2.557, 17.674], [9.014, 0.768, 13.829], [9.218, 3.009, 17.161], [5.426, 7.673, 22.694], [4.307, 5.923, 22.998], [2.902, 7.663, 22.513], [8.183, 2.431, 24.457], [3.434, 4.163, 20.224], [3.051, 4.701, 18.346], [9.682, 6.062, 20.85], [1.644, 7.672, 24.098], [1.642, 4.172, 24.105], [8.152, 4.177, 22.5], [9.11, 4.407, 18.803], [3.724, 5.475, 16.683], [8.152, 0.681, 22.5], [6.893, 0.678, 24.082], [7.202, 8.052, 12.19], [3.027, 0.882, 20.361], [8.183, 9.428, 24.45], [0.283, 3.851, 19.978], [5.637, 6.715, 13.682], [10.05, 0.136, 15.414], [2.9, 4.165, 22.521], [0.493, 9.425, 24.526], [4.309, 9.423, 22.991], [9.777, 8.709, 16.104], [1.644, 0.673, 24.1], [9.153, 4.697, 16.008], [0.18, 7.678, 22.704], [1.892, 1.513, 17.345], [5.744, 9.427, 24.512], [8.184, 5.931, 24.452], [2.622, 7.922, 19.566], [8.154, 7.675, 22.497], [4.088, 9.671, 20.853], [0.274, 7.617, 18.599], [5.422, 0.677, 22.697], [1.987, 8.003, 14.374], [4.57, 7.76, 20.217], [1.386, 10.458, 11.803], [2.222, 7.401, 16.308], [7.623, 6.95, 17.68], [7.801, 7.511, 14.766], [3.431, 9.401, 14.562], [5.106, 9.85, 17.199], [8.216, 7.576, 20.075], [2.429, 4.576, 15.411], [4.333, 4.606, 12.646], [4.291, 2.367, 20.955], [0.493, 2.831, 18.146], [5.481, 2.432, 13.801], [9.258, 6.771, 16.06], [1.83, 2.672, 20.429], [3.013, 6.656, 13.395], [7.447, 3.833, 20.134], [2.898, 1.234, 13.115], [1.971, 3.043, 14.142], [9.492, 1.712, 13.004], [1.726, 0.123, 18.969], [7.365, 2.68, 18.117], [0.792, 9.583, 13.721], [1.327, 10.27, 16.487], [3.153, 1.831, 15.699], [5.308, 6.613, 16.122], [4.613, 0.541, 14.45]]}, "structure_after_r2SCAN": {"cell_angstrom": [10.5, 10.5, 30.0], "elements": "O O O O O Si Si O Si Si Si O Si Si O O O Si O Si Si O O Si Si Si O O O O O Si O O O O O O O O Si O O O Si O O O O O O O O Si O O O Si Si O Si Si Si O Si O Si O O O O O Hf O O O Hf O Hf O O O O O O O Hf O O O Hf Hf O O O O Hf O O O O O O Hf Hf O Hf O Hf O O Hf O O Hf Hf O O Hf O Hf O Hf O Hf O Hf O O Hf O Hf O O Hf O O O O O O O Hf Hf Pa O O O O B Pa O O O O O Pa O O Pa O Pa B O O O O O O Pa", "tags": "10101100000011110010110100110001001100111010000101011100101101001011011021122222121211221221222121211111111222211122211221121112221212122121121111111111111111111111111111", "positions_angstrom": [[4.787, 7.22, 11.403], [6.463, 9.793, 5.471], [5.046, 6.967, 18.481], [7.145, 3.904, 5.852], [8.972, 5.386, 12.922], [9.467, 0.754, 9.306], [5.062, 9.721, 6.309], [4.737, 3.018, 6.395], [2.286, 0.317, 6.389], [1.471, 7.931, 7.658], [6.609, 5.971, 8.744], [3.157, 4.156, 8.125], [10.534, 5.838, 12.894], [6.72, 7.981, 13.737], [1.212, 7.964, 9.252], [0.472, 1.776, 12.681], [5.326, 6.929, 8.37], [5.747, 4.28, 6.587], [0.604, 2.188, 15.548], [3.699, 2.698, 7.585], [1.557, 7.196, 10.627], [4.949, 2.398, 11.307], [3.79, 0.089, 5.753], [8.405, 4.197, 11.976], [8.681, 3.822, 6.42], [6.807, 9.943, 8.739], [10.318, 10.298, 10.315], [6.876, 6.302, 10.284], [4.597, 8.189, 6.2], [6.177, 4.528, 8.138], [0.676, 4.201, 8.764], [3.781, 2.03, 10.266], [8.748, 3.639, 8.04], [8.982, 10.395, 5.532], [0.283, 6.785, 14.213], [9.026, 4.499, 10.503], [1.889, 9.407, 7.101], [8.011, 6.479, 8.024], [9.865, 2.198, 9.914], [7.812, 0.59, 9.345], [2.173, 4.403, 9.397], [4.516, 2.015, 8.804], [8.809, 2.764, 12.567], [9.978, 0.842, 7.748], [9.97, 1.032, 6.132], [5.452, 10.163, 7.848], [8.366, 7.775, 5.709], [2.606, 3.185, 10.4], [2.732, 6.909, 7.406], [2.145, 8.42, 11.553], [0.962, 0.732, 5.525], [6.8, 4.152, 12.013], [3.014, 0.627, 10.521], [4.477, 6.317, 12.746], [9.45, 2.54, 5.773], [2.49, 1.681, 7.262], [6.101, 9.455, 14.076], [7.912, 9.303, 6.05], [6.3, 7.686, 10.939], [6.348, 8.968, 9.95], [9.066, 6.73, 6.764], [6.078, 7.434, 17.308], [4.341, 6.862, 7.06], [4.889, 5.607, 6.155], [5.444, 3.421, 12.463], [9.337, 5.275, 6.082], [9.726, 3.671, 9.306], [3.873, 9.602, 17.588], [0.046, 7.358, 7.094], [2.36, 5.823, 10.176], [0.313, 6.655, 11.522], [7.828, 9.237, 7.684], [9.604, 9.446, 22.962], [9.024, 1.124, 16.667], [0.952, 4.509, 12.996], [0.217, 0.696, 22.683], [6.936, 7.695, 24.053], [5.784, 2.445, 24.492], [4.345, 2.444, 22.973], [2.976, 9.437, 24.435], [5.521, 3.834, 19.346], [0.532, 5.946, 24.498], [7.148, 5.844, 20.333], [5.785, 5.949, 24.492], [4.309, 5.928, 20.907], [9.391, 2.779, 20.802], [6.936, 4.196, 24.058], [2.975, 5.94, 24.446], [6.559, 8.576, 20.115], [0.218, 4.194, 22.686], [9.601, 2.446, 22.965], [1.01, 7.31, 20.495], [2.939, 0.694, 22.487], [5.464, 4.194, 22.676], [2.976, 2.436, 24.451], [9.827, 8.896, 20.766], [9.603, 5.946, 22.961], [1.638, 5.405, 20.373], [0.532, 2.443, 24.502], [6.166, 9.059, 17.19], [3.67, 1.868, 18.471], [5.08, 4.007, 16.439], [5.427, 0.708, 16.661], [1.938, 8.825, 17.849], [5.407, 2.614, 17.656], [9.127, 0.76, 13.75], [9.276, 3.03, 17.143], [5.466, 7.692, 22.667], [4.347, 5.942, 22.972], [2.942, 7.682, 22.487], [8.223, 2.449, 24.43], [3.505, 4.189, 20.202], [3.125, 4.719, 18.316], [9.759, 6.103, 20.828], [1.684, 7.691, 24.072], [1.683, 4.191, 24.078], [8.192, 4.196, 22.473], [9.161, 4.411, 18.81], [3.787, 5.518, 16.665], [8.192, 0.7, 22.473], [6.933, 0.696, 24.056], [7.242, 8.081, 12.192], [3.095, 0.908, 20.342], [8.223, 9.446, 24.423], [0.355, 3.867, 19.964], [5.724, 6.692, 13.675], [10.113, 0.161, 15.385], [2.94, 4.183, 22.494], [0.533, 9.443, 24.499], [4.349, 9.442, 22.964], [9.888, 8.721, 16.069], [1.685, 0.692, 24.074], [9.227, 4.742, 16.023], [0.22, 7.696, 22.678], [1.965, 1.534, 17.33], [5.784, 9.446, 24.486], [8.224, 5.949, 24.425], [2.678, 7.966, 19.565], [8.194, 7.693, 22.47], [4.149, 9.694, 20.825], [0.308, 7.652, 18.627], [5.462, 0.696, 22.671], [2.044, 8.04, 14.434], [4.648, 7.785, 20.226], [1.448, 10.462, 11.802], [2.284, 7.422, 16.343], [7.655, 7.038, 17.644], [7.882, 7.527, 14.77], [3.485, 9.435, 14.53], [5.118, 9.93, 17.193], [8.309, 7.629, 20.048], [2.54, 4.578, 15.37], [4.368, 4.661, 12.624], [4.348, 2.38, 20.927], [0.555, 2.849, 18.11], [5.486, 2.472, 13.785], [9.328, 6.802, 16.085], [1.894, 2.697, 20.392], [3.085, 6.731, 13.434], [7.51, 3.85, 20.119], [2.965, 1.254, 13.121], [2.02, 3.05, 14.126], [9.599, 1.76, 12.988], [1.77, 0.167, 18.954], [7.421, 2.713, 18.114], [0.892, 9.626, 13.716], [1.367, 10.299, 16.474], [3.201, 1.85, 15.662], [5.318, 6.737, 16.097], [4.665, 0.554, 14.427]]}, "run_times": ["melt and quench of 2 cells with the learned potential PET-MAD, 64 runs (170 atoms): 2,174 to 5,826 s each on 4 vCPUs (AMD EPYC, Intel Xeon).", "r²SCAN relaxation, 128 runs (170 atoms): 224 to 2,794 s each on 16 vCPUs (AMD EPYC, Intel Xeon).", "HSE06 single point, 4 runs (170 atoms): 547 to 1,471 s each on 16 vCPUs (AMD EPYC, Intel Xeon)."]}